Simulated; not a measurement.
{"fragment": "Al", "formula": "Al", "covered_by": "Al*, 24 in the cell, or 17.2 a nm²", "face": "Al₃Ta(110)", "about": "Part of a network of reactions for the thermal atomic layer deposition of Al3Ta on itself. The slab was cut from the crystal at rev-vdW-DF2's lattice (a = 3.846, c = 8.550 Å), and is 8.1 Å thick, with its lowest 57% of atoms held and Al outermost. In rev-vdW-DF2 it had the lowest surface energy of 23 endings of 9 low-index faces that aren't polar, each in its smallest cell, at chemical potentials midway between those of the film's equilibria with its two neighbouring solids. In rev-vdW-DF2's tests of this slab with Cl, CO and an adatom, a finer k-mesh than the energies' moved an energy of adsorption by up to 0.01 eV (0.7%), a wider cell (where the site was the same) by 0.01 eV (0.6%), and more held layers by 0.04 eV (2.3%), where the percentages are of those energies' mean size.", "method": "Plane-wave PAW DFT in our DFT code. rev-vdW-DF2 made the structures and vibrations, from starts that learned potentials proposed, and r²SCAN+rVV10, optB88-vdW and RPBE are single points on those structures. optB88-vdW is close kin to rev-vdW-DF2, so their agreement shows little. RPBE has no dispersion, so it binds large fragments too weakly, to the slab and to each other. A star marks what is adsorbed. Energies are electronic, with no zero-point energy unless they say so. PET-MAD ran with D3 dispersion. The slab is Al66Ta18, with its lowest 48 atoms held, in a cell of 1.40 nm² by 25 Å, with a dipole correction. Its k-mesh is 2×2 shifted for structures and 3×3 for energies, which are extrapolated from a Gaussian smearing of 0.2 eV. Each energy had a search for lower electronic states. rev-vdW-DF2's also tested for a magnet, and the other methods have spin only where it found one. In a bond or a structure the slab's atoms are marked (s) and the layer's (l), and z is from the slab's highest atom under the layer alone. Atoms count as bonded within 1.22 times the sum of their covalent radii plus 0.1 Å, and hollows of different stacking aren't told apart. Wavenumbers are with the slab held still, so by the reduced mass the stretch of a bond to one of its atoms is too low, by up to about half where that atom is much the lighter. The layer is held still too, so the stretch of a heavy atom's bond to one of its light atoms can be several times too low. The layer serves as the surface. Its atoms stay near their places in the lowest arrangement found in which all touch the slab, and none of the slab's moves by over about 1.8 Å. Each energy is taken against that layer alone. Whatever the equation names is added to the whole layer. Whether such a layer would form, or last at a process's temperature, isn't tested here.", "the_layer_alone_in_rev-vdW-DF2": {"copies_by_their_bonds": {"Al to 1 Al": 12, "Al to 5 Al": 6, "Al to 4 Al and 1 Ta": 6}, "contacts_of_bonding_length_between_copies": {"Al–Al": 72}}, "known_errors": ["Against 9 binding energies of H, O and small molecules on Ru, Rh and Ir, derived from measurements, the mean absolute error was 0.33 eV (29% of the mean size) in rev-vdW-DF2, 0.49 (43%) in r²SCAN+rVV10, 0.33 (29%) in optB88-vdW and 0.29 (25%) in RPBE. In rev-vdW-DF2, all of them were too strong. RPBE's error is mostly that of NH₃ and two alkanes, which it binds too weakly or not at all. In rev-vdW-DF2, 7 differences between them of over 0.2 eV (0.61 on average) were 25% off, and 100% had the right sign. So rev-vdW-DF2 missed our pass mark (0.2 eV and 25%, with differences under 50% off and 85% right in sign). Trends between faces are barely tested. No measured case had a halogen, a precursor or a large ligand, or was on Mo or a compound.", "That check is of clean faces. Among spectators only two values were checked, water's binding among O on Ru and CO's barrier to burning among O on Rh (with 0.44 of a layer, against the measured 0.5), and the mean absolute error was 0.18 eV (20% of the mean size) in rev-vdW-DF2, 0.33 (37%) in r²SCAN+rVV10, 0.18 (21%) in optB88-vdW and 0.27 (30%) in RPBE. These are too few for a pass.", "A lower arrangement may exist. A fragment that is no step's reactant has seldom had such a start.", "Of 161 random states and tops on covered faces, a search twice as long from another seed found one lower by over 0.1 eV for 29 (18%), by 1.12 eV at most, and only a higher one for 25. It found one for 1 of the 2 that had none.", "In 14 random cases with no spin in the narrower cells, VASP's r²SCAN+rVV10 gave the saddles' heights over their two ends within 0.008 eV of this program's on average (1.0% of their mean size), and 0.04 eV at worst."], "search": "The learned potential PET-MAD relaxed 32 starts. Another learned potential relaxed the lowest again, with more starts. DFT relaxed 4 of the proposed structures.", "reaction": "Al(solid) → Al*", "its_energy_eV": {"covered": {"rev-vdW-DF2": 0.42, "r²SCAN+rVV10": 0.55, "optB88-vdW": 0.39, "RPBE": 0.44, "range": "0.16 eV, 36% of their mean size (0.16 eV without RPBE)", "signs": "agree"}, "clean": {"rev-vdW-DF2": 0.25, "r²SCAN+rVV10": 0.34, "optB88-vdW": 0.22, "RPBE": 0.25}}, "rise_from_the_clean_face_eV": {"rev-vdW-DF2": 0.17, "r²SCAN+rVV10": 0.21, "optB88-vdW": 0.17, "RPBE": 0.19, "range": "0.04 eV, 22% of their mean size (0.04 eV without RPBE)", "signs": "agree"}, "in_rev-vdW-DF2": {"bonded": "Al to 5 Al", "bonded_on_the_clean_face": "Al to 5 Al", "bonds_to_the_slab_Å": {"Al1–Al(l)": [2.75, 2.81, 2.81, 2.81, 2.82]}, "bader_charge_e": 0.06, "work_function_eV": {"the_layer_alone": 4.35, "with_it": 4.35}, "wavenumbers_cm-1": "106 176 182", "structure_Å": "Al1 0.00 0.00 4.05; Al(l) 1.39 2.12 2.86; Al(l) -1.40 2.12 2.85; Al(l) 1.39 -2.13 2.85; Al(l) -0.01 0.00 1.31; Al(l) -1.41 -2.12 2.85"}, "run_times": ["a search for a fragment's layers with the learned potential PET-MAD (114 atoms): 2,377 s on 16 vCPUs (AMD EPYC).", "anneals by molecular dynamics, and relaxations with a learned potential, and not DFT (108 atoms): 143 s on one shared H100.", "relaxations with a learned potential, and not DFT, 2 runs (108 to 109 atoms): 1 to 2 s each on one shared H100.", "rev-vdW-DF2 relaxation of a slab in our DFT code, 5 runs (108 to 109 atoms): 69 to 160 s each on 16 vCPUs (AMD EPYC, Intel Xeon).", "rev-vdW-DF2 single point on a slab in our DFT code, with a search for lower electronic states, 3 runs (108 to 109 atoms): 25 to 313 s each on 16 vCPUs (AMD EPYC, Intel Xeon).", "a search for a fragment's poses with the learned potential PET-MAD (109 atoms): 105 s on 16 vCPUs (AMD EPYC).", "r²SCAN+rVV10 single point on a slab in our DFT code, with a search for lower electronic states, 2 runs (108 to 109 atoms): 175 to 257 s each on 16 vCPUs (AMD EPYC, Intel Xeon).", "optB88-vdW single point on a slab in our DFT code, with a search for lower electronic states, 2 runs (108 to 109 atoms): 41 to 69 s each on 16 vCPUs (AMD EPYC).", "RPBE single point on a slab in our DFT code, with a search for lower electronic states, 2 runs (108 to 109 atoms): 44 to 48 s each on 16 vCPUs (AMD EPYC).", "rev-vdW-DF2 force constants of an adsorbate by finite differences in our DFT code (109 atoms): 80 s on 16 vCPUs (AMD EPYC)."]}